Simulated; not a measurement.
{"formula": "BiCuPtS3", "space_group": "P2_12_12_1", "property": "self-trapping of a carrier as a small polaron", "of": {"carrier": "electron"}, "method": {"name": "r²SCAN supercell at one k-point, searched from several distortions in PBEsol, with the carrier's self-interaction avoided by taking its energy from an orbital of the distorted, neutral cell and its forces from a run with a twentieth of it", "program": "VASP 6.6.1, with our DFT code for the permittivities", "known_error": "In 34 cases in oxides and halides, of which only three were free holes, it agreed with measurement on whether a carrier traps itself."}, "notes": ["A starting distortion around a single atom was calculated for Bi, Pt and Cu, and for no other element.", "Only a few of the crystal's bonds and sites were distorted, so a trap elsewhere isn't ruled out.", "The values leave out spin–orbit coupling.", "The remaining notes are on the crystal's structure and ground state.", "The ground state's band edges weren't searched for again with spin–orbit coupling, so its gap with that may be too wide. The ground state's two gaps alone don't show whether spin–orbit coupling has inverted the bands.", "r²SCAN puts Cu's and Ag's filled d levels too high, so such a compound's gap is typically 0.6 to 1.1 eV too narrow, and can close.", "With spin–orbit coupling a gap in r²SCAN is usually too narrow, unless the bands are inverted, so it needn't be nearer the real one than the gap without."], "values": {"trapping_energy_eV": 0.0}, "structure": {"cell": {"a": 4.951, "b": 7.755, "c": 12.642}, "sites": [["Bi", "4a", 0.0901, 0.1191, 0.1307], ["Cu", "4a", 0.0226, 0.119, 0.4389], ["Pt", "4a", 0.0049, 0.6324, 0.7496], ["S", "4a", 0.2342, 0.6357, 0.9127], ["S", "4a", 0.2392, 0.1266, 0.9109], ["S", "4a", 0.2379, 0.3809, 0.704]], "relaxed_in": "r²SCAN", "starting_structure": "a calculated one from the Materials Project"}, "ground_state": {"method": "r²SCAN", "program": "our DFT code", "energy_above_hull_meV_per_atom": 0, "magnetic_order": "none"}, "notes_on_the_results": {"notes": ["The supercell has 96 atoms, and its images lie 12.6 Å apart. In that cell, at one mean-value k-point, away from Γ, VASP relaxed five starting distortions with PBEsol, in which none bound the electron, and then the likeliest of them with r²SCAN. In r²SCAN, at that k-point, the undistorted cell's lowest empty orbital is 40% on Bi, 27% on S, 23% on Pt and 11% on Cu, counting only what lies within spheres about the atoms, which would miss much of it if it is s-like.", "No self-trapped electron was found. From the likeliest starting structure it spread too far to count as localised in both functionals, even when the forces that it exerts on the atoms were artificially increased. So the trapping energy is given as 0. A large polaron, wider than the cell, isn't ruled out."]}, "run_times": {"this_property": ["Our DFT code, r²SCAN single point (24 atoms, 24 k-points): 28 s on 4 vCPUs (AMD EPYC).", "Our DFT code, r²SCAN DFPT Γ-point phonons, permittivity and Born charges with their ground state (24 atoms, 96 k-points, 288-point k-mesh for the density and further k-points of its own for the field's response): 14 min on 16 vCPUs (AMD EPYC)."]}}